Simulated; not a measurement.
{"formula": "AgCuVO4", "space_group": "I-4", "property": "phonon spectrum", "method": {"name": "harmonic phonons by finite displacements in r²SCAN", "program": "The DFT code for the forces and phonopy 4.13 for the dynamical matrices, with our own scripts for the force constants, their interpolation and the sums", "known_error": "In our tests of r²SCAN on magnetic insulators, mostly with a U, the highest optical frequency at Γ, without any longitudinal shift, was typically 1% from the measured one and at worst 35% (17 crystals), and the entropy, which lacks the spins' part, up to 22% too low (4). Those tests had phonopy's usual interpolation, and not this one, which hasn't been tested against measurement. It's least sure for the softest sound waves, which it can make too stiff or too soft, and so for the displacements, above all in layers, chains or molecules."}, "notes": ["The force constants are from frozen waves at 4 distinct wavevectors, on a superlattice that is at least 10 Å across.", "The LO–TO splitting is from Born charges and ε∞ found by perturbation theory with PBEsol+U, on the crystal as relaxed in PBEsol+U, with a U of 7 eV on Cu and 2.4 eV on V, so the longitudinal modes and the highest frequency are less sure than the rest.", "The optical frequencies at Γ are without the shift of the longitudinal modes.", "The sums over the modes are given whether or not the crystal survives to each temperature, and leave out anharmonicity, thermal expansion and the spins' part.", "An instability between the calculated wavevectors could be missed, as could a weak one to a uniform strain.", "The Debye temperature is that of a Debye spectrum with the same mean frequency, and can lie far from the usual one, which rests on the sound waves.", "Wavevectors q are in the reciprocal axes of the conventional cell.", "The remaining notes are on the crystal's structure and ground state.", "r²SCAN binds monovalent Cu in oxides too weakly against divalent Cu and the metal, by about 0.1 eV for each Cu atom in our test against measurement. So it makes Cu₂O unstable against CuO and Cu, though the real one is stable.", "r²SCAN can choose the wrong magnetic order, or give one to a crystal that really has none."], "caution": "The crystal's structure or ground state is in some doubt; see the notes after the results.", "values": {"has_imaginary_modes": false, "highest_frequency_cm-1": 823, "optical_frequencies_at_gamma_cm-1": [62, 120, 120, 122, 189, 189, 263, 266, 266, 347, 383, 420, 462, 462, 740, 740, 740, 807], "highest_longitudinal_frequency_at_gamma_cm-1": 809, "frequencies_at_zone_boundary_cm-1": {"q = (1/2, 0, 1/2)": [45, 57, 70, 86, 105, 133, 149, 168, 192, 207, 253, 285, 331, 376, 429, 447, 487, 741, 756, 807, 815], "q = (1/2, 1/2, 0)": [50, 60, 74, 77, 110, 112, 181, 184, 193, 204, 219, 282, 340, 405, 406, 442, 480, 749, 749, 809, 823], "q = (0, 0, 1)": [50, 50, 53, 98, 98, 108, 139, 184, 184, 240, 240, 298, 308, 316, 450, 450, 488, 771, 771, 805, 808]}, "dispersion_cm-1": {"(ζ, 0, 0)": {"ζ = 0": [0, 0, 0, 62, 120, 122, 122, 189, 189, 263, 266, 273, 347, 383, 420, 462, 472, 740, 740, 807, 809], "ζ = 1/4*": [24, 33, 62, 80, 100, 119, 136, 175, 188, 251, 261, 275, 344, 385, 426, 453, 474, 740, 748, 804, 813], "ζ = 1/2*": [44, 64, 66, 84, 106, 129, 147, 157, 194, 212, 251, 289, 331, 374, 430, 450, 480, 752, 759, 802, 814], "ζ = 3/4*": [51, 62, 74, 84, 103, 114, 137, 172, 189, 226, 241, 302, 311, 338, 442, 451, 486, 766, 769, 803, 808], "ζ = 1": [50, 50, 53, 98, 98, 108, 139, 184, 184, 240, 240, 298, 308, 316, 450, 450, 488, 771, 771, 805, 808]}, "(ζ, ζ, 0)": {"ζ = 0": [0, 0, 0, 62, 120, 122, 122, 189, 189, 263, 266, 273, 347, 383, 420, 462, 472, 740, 740, 807, 809], "ζ = 1/8*": [19, 28, 54, 64, 108, 116, 135, 182, 188, 257, 265, 272, 346, 384, 424, 463, 466, 741, 742, 806, 813], "ζ = 1/4*": [36, 51, 71, 91, 100, 108, 146, 171, 188, 239, 251, 277, 343, 389, 432, 447, 471, 743, 746, 806, 818], "ζ = 3/8*": [46, 62, 73, 86, 94, 124, 160, 181, 189, 216, 233, 281, 341, 395, 423, 440, 478, 747, 749, 807, 821], "ζ = 1/2": [50, 60, 74, 77, 110, 112, 181, 184, 193, 204, 219, 282, 340, 405, 406, 442, 480, 749, 749, 809, 823]}, "(0, 0, ζ)": {"ζ = 0": [0, 0, 0, 62, 120, 120, 158, 189, 189, 263, 266, 266, 348, 383, 422, 462, 462, 740, 740, 806, 807], "ζ = 1/4*": [21, 21, 34, 64, 119, 119, 157, 184, 184, 264, 264, 267, 341, 367, 440, 460, 460, 744, 744, 804, 809], "ζ = 1/2*": [41, 41, 53, 78, 113, 113, 153, 177, 177, 256, 256, 278, 326, 344, 456, 456, 465, 755, 755, 801, 812], "ζ = 3/4*": [51, 51, 54, 99, 103, 103, 145, 179, 179, 246, 246, 290, 314, 325, 452, 452, 482, 766, 766, 802, 811], "ζ = 1": [50, 50, 53, 98, 98, 108, 139, 184, 184, 240, 240, 298, 308, 316, 450, 450, 488, 771, 771, 805, 808]}}, "density_of_states": {"bin_width_cm-1": 50, "percent_of_modes": [5, 15, 12, 11, 8, 7, 5, 4, 8, 6, 0, 0, 0, 0, 4, 5, 10]}, "mean_frequency_cm-1": 330, "mean_frequency_by_element_cm-1": {"Ag": 82, "Cu": 183, "V": 385, "O": 415}, "debye_temperature_of_the_mean_frequency_K": 633, "widest_gap_cm-1": 250, "branch_groups": [{"branches": 17, "range_cm-1": [0, 488], "kinetic_energy_percent": {"O": 53, "Ag": 18, "Cu": 18, "V": 12}}, {"branches": 2, "range_cm-1": [738, 772], "kinetic_energy_percent": {"O": 67, "V": 33}}, {"branches": 2, "range_cm-1": [799, 823], "kinetic_energy_percent": {"O": 85, "V": 15}}], "zero_point_energy_meV_per_atom": 61.4, "vibrational_free_energy_meV_per_atom": {"50 K": 61, "100 K": 58, "200 K": 43, "298 K": 21, "600 K": -83, "1000 K": -278}, "vibrational_entropy_J_per_K_mol_atoms": {"50 K": 3.3, "100 K": 8.8, "200 K": 18.1, "298 K": 25.3, "600 K": 40.3, "1000 K": 52.5}, "isochoric_heat_capacity_J_per_K_mol_atoms": {"50 K": 5.5, "100 K": 10.5, "200 K": 16.3, "298 K": 19.5, "600 K": 23.1, "1000 K": 24.2}, "isochoric_specific_heat_at_298_K_J_per_g_K": 0.476, "mean_on_site_force_constant_N_per_m": {"Ag": 57, "Cu": 180, "V": 682, "O": 218}, "rms_displacement_along_one_axis_at_298_K_Å": {"Ag": 0.138, "Cu": 0.112, "V": 0.102, "O": 0.126}, "rms_displacement_along_one_axis_at_0_K_Å": {"Ag": 0.049, "Cu": 0.047, "V": 0.043, "O": 0.065}, "rms_displacement_by_axis_at_298_K_Å": {"Ag": {"c": 0.178, "perpendicular to c": 0.112}, "Cu": {"c": 0.141, "perpendicular to c": 0.094}, "V": {"c": 0.127, "perpendicular to c": 0.087}, "O": {"c": 0.154, "perpendicular to c": 0.109}}}, "measured": ["Measured on AgCuVO4 (orthorhombic, Pnma): Debye temperature 342 K (powder, calorimetric, relaxation calorimetry)."], "structure": {"cell": {"a": 5.585, "c": 6.172}, "sites": [["Ag", "2a", 0, 0, 0], ["Cu", "2b", 0, 0, 0.5], ["V", "2c", 0, 0.5, 0.25], ["O", "8g", 0.1474, 0.2943, 0.41]], "relaxed_in": "r²SCAN", "starting_structure": "a calculated one from the Alexandria database"}, "ground_state": {"method": "r²SCAN", "program": "dft", "energy_above_hull_meV_per_atom": 59, "magnetic_order": "antiferromagnetic"}, "notes_on_the_results": {"notes": ["For the interpolation, each force constant, apart from the dipoles' part, which is summed by Ewald's method, is shared among its pair's periodic images, with weights that fall as the seventh power of their distance, and the shares are then adjusted to meet Born and Huang's conditions of rotational invariance and zero stress. That leaves the modes at the superlattice's own wavevectors as they were calculated.", "The zone's boundary is listed only where a wave doubles the cell. The softest mode there has 69% of its kinetic energy on Ag, 13% on O and 11% on V, and moves the atoms mostly along c. Ag moves furthest.", "The forces are those of its calculated antiferromagnetic order at 0 K.", "The dispersion's lines are in the reciprocal axes of the conventional cell, and run from Γ up to the wave that doubles the primitive cell. A point with * is interpolated, which is least sure for the lowest branches, and can make a real mode imaginary, or an imaginary one real. At ζ = 0 the longitudinal modes have their shift for that direction.", "The remaining notes are on the crystal's structure and ground state.", "Another structure of this formula, one from the Materials Project in space group Pnma, lies 47 meV per atom below the crystal.", "Without a U, the gap in r²SCAN of a compound with moments on an open d shell can be several times too narrow."]}, "run_times": {"this_property": ["r²SCAN single point, 51 runs (spin-polarised): from 27 s (14 atoms, 256 k-points) to 3.9 min (28 atoms, 128 k-points) on 16 vCPUs, summing to 83 min.", "PBEsol+U single point, 6 runs (14 atoms, spin-polarised): from 11 s (36 k-points, light settings) to 65 s (256 k-points) on 4 vCPUs (Intel Xeon), summing to 3.0 min.", "PBEsol+U search for the lowest filling of the orbitals, 2 runs (14 atoms, 3×3×3 k-mesh, spin-polarised, light settings): 10 to 35 s each on 4 vCPUs (Intel Xeon).", "PBEsol+U relaxation (14 atoms, 96 k-points, spin-polarised, 6 steps): 28 s on 16 vCPUs (Intel Xeon).", "PBEsol+U single point with band energies, 2 runs (14 atoms, 200 k-points, spin-polarised): 20 s (bands at 30 k-points) and 38 s (bands at 112 k-points) on 16 vCPUs (Intel Xeon).", "PBEsol+U single point with band energies (14 atoms, 200 k-points, bands at 19 k-points, spin-polarised): 43 s on 4 vCPUs (Intel Xeon).", "PBEsol+U DFPT permittivity and Born charges with their ground state (14 atoms, 200 k-points, further k-points of its own for the field's response, spin-polarised): 58 s on 16 vCPUs (AMD EPYC).", "phonopy, phonon spectrum and thermal properties from given force constants (7 atoms): 3 s on 4 vCPUs (AMD EPYC).", "phonopy, phonon spectrum and thermal properties from given force constants (7 atoms): 27 s on 1 vCPU (Intel Xeon).", "phonopy, phonon density of states from given force constants (7 atoms): 12 s on 1 vCPU (Intel Xeon).", "phonopy, phonon dispersion from given force constants (7 atoms): 1 s on 1 vCPU (Intel Xeon).", "Together these used 23 vCPU-hours."]}}